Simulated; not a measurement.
{"material": "amorphous SiO₂/largely crystalline HfO₂ with an oxide layer of 50% Li and 50% Lu", "family": "dipole layers between amorphous silica and largely crystalline hafnia", "design": {"dopant": "Li", "codopant": "Lu", "share": 50}, "added_cations_1e14_per_cm2": {"Li": 3.63, "Lu": 3.63}, "method": "Learned potentials made this structure. NEP89 quenched the two films, and PET-MAD relaxed them, and then, with every mass set to 25 u, melted the middle of the stack at 5000 K, held it at 3200 K for 4.5 ps, cooled it to 1400 K in 9 ps and then to 100 K, and relaxed it. r²SCAN at 500 eV (PAW, Γ point, dipole correction) then relaxed it for up to 12 steps, towards 0.12 eV/Å. Atoms tagged 0 stayed where the potentials put them, and those tagged 2 moved as one body. The undoped stacks' and crystalline oxides' values were calculated beforehand in the DFT code, with the same PAW files. A threshold shift is the vacuum step of a blank, which is the same stack with a layer of HfO₂, less this stack's.", "check_against_measurements": "This method missed its check: for six elements, differences between mean shifts were 0.32 V off, where 0.25 was allowed and predicting no change gives 0.44. That supports a large change's direction, and not its size. The other quantities are unchecked. No measured shift was compared for Li. No measured shift was compared for Lu.", "limits": "There is no silicon channel, gate metal or fixed charge, and the layer was put at the interface by hand. The potentials have no explicit long-range electrostatics. PET-MAD's energies favour large dipoles more than r²SCAN's do, so it probably exaggerates differences between layers. The slab's free faces can set its gap. The melt's height is fixed by an assumed volume for each oxide, which the added thickness mostly repeats.", "note": "This is one small glass. Its step scatters from glass to glass by 0.6 to 1.2 V, depending on the layer, so only the mean of many is a prediction. A state's shares are as the DFT code divides it among the atoms, and another division would give other shares.", "zero_of_the_shifts": "The blank only adds HfO₂ to HfO₂, which should shift nothing, yet its vacuum step lies 0.26 ± 0.05 V from that of the stack with no layer, for an unknown cause. So the zero of these shifts is unsure by about that much, and those from the blank were mostly more negative than the measured ones.", "threshold_shift_of_all_cells_V": {"mean": -0.632, "standard_error": 0.084, "cells": 128, "mean_from_the_stack_with_no_layer": -0.367}, "r2SCAN": {"vacuum_step_hafnia_less_silica_eV": 0.974, "slab_gap_eV": 3.435, "highest_filled_state_shares": {"O": 0.95, "Si": 0.0, "Hf": 0.05, "Lu": 0.0, "Li": 0.0}, "lowest_empty_state_shares": {"O": 0.7, "Si": 0.27, "Hf": 0.0, "Lu": 0.01, "Li": 0.02}, "threshold_shift_V": -2.325, "largest_force_left_eV_per_angstrom": 0.174, "dopants": {"Li": {"effective_coordination_number": 3.57, "oxygen_bond_angstrom": 1.989, "share_of_its_oxygens_on_Si": 0.31, "share_of_its_oxygens_on_Hf": 0.69}, "Lu": {"effective_coordination_number": 5.16, "oxygen_bond_angstrom": 2.174, "share_of_its_oxygens_on_Si": 0.47, "share_of_its_oxygens_on_Hf": 0.58}}, "Si_O_Si_bridges": 43, "oxygens_on_one_Si": 10, "O_O_bonds": 0}, "structure_from_the_learned_potentials": {"cell_angstrom": [10.5, 10.5, 28.0], "elements": "O O O O Si O O Si O Si O Si O O O O O Si Si O O Si Si Si O Si O O O Si O O O Si Si O O O Si O Si O O Si O Si O O Si O O O O O Si O O O O O O Si O Si Si O O O Si O O Si O O Hf O O O O O Hf O Hf Hf O O O Hf Hf O Hf Hf O O Hf Hf O O O O O O O O O Hf O O Hf Hf O O O O O O O Hf O O O Hf Hf Hf O Hf Hf O O O Hf O O O Hf O O O Hf O Hf O Hf O O Lu Lu O Lu Li O O Li O O Li Lu O O Li", "tags": "1110101011001110101010100111111101010000011100000000000110011100111100011122121222121121222221111111221212212122121121211121112222122112211121221111111111111111", "positions_angstrom": [[3.537, 5.414, 11.719], [7.86, 8.255, 9.706], [9.811, 1.824, 11.825], [5.884, 2.443, 5.431], [0.386, 2.665, 10.942], [0.564, 1.267, 5.346], [7.47, 2.262, 12.534], [8.22, 1.629, 8.231], [8.877, 5.935, 9.09], [4.247, 5.133, 10.302], [4.979, 0.571, 7.196], [3.121, 4.092, 7.614], [9.388, 8.514, 17.009], [0.538, 8.578, 9.79], [1.609, 8.156, 12.254], [8.508, 2.124, 5.192], [7.693, 10.469, 11.326], [9.2, 8.319, 5.808], [1.533, 7.669, 8.848], [8.0, 7.351, 5.202], [5.662, 1.078, 9.664], [5.835, 0.018, 8.449], [7.99, 8.849, 11.255], [1.862, 1.843, 8.708], [3.276, 1.653, 5.562], [4.479, 7.674, 9.011], [8.313, 1.984, 9.792], [3.304, 4.9, 8.998], [10.377, 6.428, 11.225], [10.256, 5.574, 9.862], [7.542, 7.455, 14.889], [0.977, 6.142, 8.903], [7.012, 6.582, 7.479], [6.45, 7.82, 13.794], [3.934, 6.487, 6.101], [2.973, 7.947, 9.561], [9.583, 1.3, 7.428], [5.411, 6.386, 5.406], [4.66, 1.943, 6.381], [0.157, 7.94, 5.159], [6.974, 6.236, 5.878], [1.734, 2.958, 11.656], [3.207, 1.813, 9.568], [8.281, 1.501, 11.361], [1.915, 0.639, 7.617], [9.534, 1.0, 5.824], [1.792, 3.168, 7.746], [2.84, 7.321, 5.242], [8.152, 7.243, 8.44], [7.395, 0.229, 8.043], [2.162, 9.77, 5.356], [4.149, 7.168, 7.542], [7.429, 4.682, 5.56], [3.195, 5.057, 6.326], [1.643, 8.293, 5.739], [4.462, 1.563, 11.935], [5.137, 6.477, 9.905], [9.048, 9.944, 5.557], [7.467, 2.858, 7.473], [9.498, 8.798, 11.818], [4.944, 3.632, 10.505], [4.576, 9.459, 15.355], [4.41, 3.12, 7.47], [1.981, 0.748, 5.971], [4.583, 2.01, 10.398], [0.614, 1.576, 9.669], [5.363, 9.038, 8.908], [10.297, 4.0, 10.189], [7.337, 3.072, 5.865], [9.196, 7.953, 7.411], [1.437, 8.235, 7.336], [0.327, 7.998, 11.39], [8.977, 1.536, 18.105], [10.214, 6.028, 15.695], [2.153, 0.488, 22.413], [0.401, 6.886, 22.837], [6.43, 0.382, 18.118], [2.157, 9.734, 20.829], [1.741, 5.586, 17.353], [5.654, 9.742, 20.825], [9.152, 0.489, 22.411], [5.654, 7.214, 21.026], [8.181, 5.955, 16.061], [5.653, 0.491, 22.41], [10.331, 3.54, 14.439], [0.44, 8.365, 19.203], [5.653, 1.964, 21.02], [9.153, 3.842, 18.607], [7.405, 8.328, 21.309], [7.404, 4.446, 22.782], [5.653, 5.741, 22.414], [0.405, 3.074, 21.311], [3.905, 4.445, 22.786], [2.545, 3.379, 14.475], [0.186, 7.165, 17.449], [3.944, 2.753, 15.842], [4.321, 4.738, 16.307], [3.8, 3.16, 19.199], [6.698, 5.694, 17.362], [3.928, 8.567, 19.275], [0.404, 4.444, 22.782], [9.154, 7.21, 21.016], [7.478, 1.515, 15.163], [7.407, 6.888, 22.836], [7.249, 3.357, 19.088], [7.404, 3.078, 21.308], [2.154, 7.207, 21.023], [8.53, 3.644, 16.566], [3.902, 8.326, 21.313], [5.412, 4.566, 18.326], [7.404, 9.696, 22.784], [0.402, 9.693, 22.78], [3.417, 0.58, 18.27], [2.154, 1.957, 21.022], [5.011, 8.644, 16.716], [0.842, 0.455, 18.609], [3.902, 6.887, 22.841], [2.071, 2.085, 18.605], [9.155, 1.96, 21.022], [6.987, 8.102, 12.25], [7.457, 8.483, 19.189], [2.213, 9.476, 18.675], [3.903, 3.077, 21.311], [8.464, 3.155, 14.402], [5.489, 2.754, 17.231], [5.746, 9.139, 18.603], [2.153, 5.737, 22.415], [5.653, 4.492, 20.827], [3.903, 1.637, 22.837], [3.905, 9.695, 22.786], [7.328, 1.884, 17.154], [7.402, 1.638, 22.835], [9.151, 9.737, 20.826], [5.087, 3.026, 14.17], [3.387, 6.625, 16.684], [9.154, 4.487, 20.825], [0.404, 1.635, 22.84], [0.461, 3.231, 19.209], [1.206, 4.519, 15.554], [2.425, 5.997, 14.856], [9.153, 5.74, 22.408], [5.244, 6.756, 13.731], [0.404, 8.323, 21.308], [2.156, 4.486, 20.83], [3.368, 8.595, 14.786], [3.131, 7.14, 13.284], [3.461, 3.437, 12.684], [4.116, 6.067, 18.482], [5.874, 1.118, 13.637], [2.497, 5.327, 19.188], [2.049, 8.154, 17.154], [4.456, 0.609, 15.354], [5.608, 4.99, 14.639], [9.377, 5.733, 18.114], [7.518, 4.824, 14.491], [4.977, 1.569, 18.813], [9.301, 9.923, 18.617], [2.057, 2.888, 16.807], [5.822, 9.354, 14.194], [0.197, 10.231, 8.804]]}, "structure_after_r2SCAN": {"cell_angstrom": [10.5, 10.5, 28.0], "elements": "O O O O Si O O Si O Si O Si O O O O O Si Si O O Si Si Si O Si O O O Si O O O Si Si O O O Si O Si O O Si O Si O O Si O O O O O Si O O O O O O Si O Si Si O O O Si O O Si O O Hf O O O O O Hf O Hf Hf O O O Hf Hf O Hf Hf O O Hf Hf O O O O O O O O O Hf O O Hf Hf O O O O O O O Hf O O O Hf Hf Hf O Hf Hf O O O Hf O O O Hf O O O Hf O Hf O Hf O O Lu Lu O Lu Li O O Li O O Li Lu O O Li", "tags": "1110101011001110101010100111111101010000011100000000000110011100111100011122121222121121222221111111221212212122121121211121112222122112211121221111111111111111", "positions_angstrom": [[3.465, 5.461, 11.671], [7.795, 8.251, 9.676], [9.782, 1.791, 11.789], [5.884, 2.443, 5.431], [0.345, 2.65, 10.927], [0.564, 1.267, 5.346], [7.389, 2.293, 12.488], [8.22, 1.629, 8.231], [8.872, 5.938, 9.082], [4.219, 5.162, 10.288], [4.979, 0.571, 7.196], [3.121, 4.092, 7.614], [8.967, 8.157, 16.943], [0.437, 8.556, 9.761], [1.495, 8.252, 12.186], [8.508, 2.124, 5.192], [7.688, 10.493, 11.243], [9.2, 8.319, 5.808], [1.487, 7.677, 8.853], [8.0, 7.351, 5.202], [5.652, 1.098, 9.646], [5.835, 0.018, 8.449], [7.869, 8.87, 11.224], [1.862, 1.843, 8.708], [3.276, 1.653, 5.562], [4.443, 7.693, 9.014], [8.294, 2.016, 9.776], [3.289, 4.923, 8.976], [10.366, 6.396, 11.221], [10.246, 5.556, 9.853], [7.372, 7.703, 14.77], [0.958, 6.142, 8.89], [7.012, 6.582, 7.479], [6.226, 7.982, 13.719], [3.934, 6.487, 6.101], [2.933, 7.976, 9.544], [9.583, 1.3, 7.428], [5.411, 6.386, 5.406], [4.66, 1.943, 6.381], [0.157, 7.94, 5.159], [6.974, 6.236, 5.878], [1.709, 2.96, 11.597], [3.21, 1.813, 9.546], [8.236, 1.533, 11.359], [1.915, 0.639, 7.617], [9.534, 1.0, 5.824], [1.792, 3.168, 7.746], [2.84, 7.321, 5.242], [8.152, 7.243, 8.44], [7.395, 0.229, 8.043], [2.162, 9.77, 5.356], [4.149, 7.168, 7.542], [7.429, 4.682, 5.56], [3.195, 5.057, 6.326], [1.643, 8.293, 5.739], [4.413, 1.598, 11.916], [5.115, 6.497, 9.89], [9.048, 9.944, 5.557], [7.467, 2.858, 7.473], [9.348, 8.703, 11.822], [4.923, 3.663, 10.469], [4.292, 9.586, 15.264], [4.41, 3.12, 7.47], [1.981, 0.748, 5.971], [4.573, 2.03, 10.39], [0.599, 1.57, 9.645], [5.334, 9.05, 8.895], [10.269, 3.983, 10.153], [7.337, 3.072, 5.865], [9.196, 7.953, 7.411], [1.437, 8.235, 7.336], [0.208, 7.991, 11.368], [8.597, 1.264, 18.137], [9.983, 5.985, 15.718], [1.81, 0.442, 22.341], [0.057, 6.84, 22.765], [5.984, 0.386, 17.974], [1.813, 9.688, 20.756], [1.541, 5.54, 17.358], [5.311, 9.696, 20.753], [8.809, 0.443, 22.339], [5.31, 7.168, 20.954], [7.997, 6.376, 16.122], [5.31, 0.445, 22.337], [10.171, 3.596, 14.35], [0.122, 8.336, 19.113], [5.31, 1.918, 20.947], [8.878, 3.896, 18.606], [7.061, 8.282, 21.237], [7.061, 4.4, 22.71], [5.31, 5.695, 22.342], [0.062, 3.028, 21.239], [3.561, 4.399, 22.713], [2.424, 3.557, 14.386], [0.048, 7.054, 17.453], [3.772, 2.848, 15.779], [4.158, 4.836, 16.267], [3.454, 3.181, 19.108], [6.554, 5.71, 17.366], [3.577, 8.488, 19.19], [0.06, 4.398, 22.71], [8.811, 7.164, 20.944], [7.286, 1.589, 15.155], [7.063, 6.842, 22.764], [6.963, 3.301, 19.018], [7.061, 3.032, 21.236], [1.81, 7.161, 20.951], [8.417, 3.51, 16.62], [3.559, 8.28, 21.241], [5.234, 4.575, 18.305], [7.06, 9.65, 22.712], [0.059, 9.647, 22.707], [3.146, 0.549, 18.324], [1.81, 1.911, 20.949], [4.648, 8.666, 16.6], [0.541, 0.417, 18.386], [3.558, 6.841, 22.769], [1.756, 2.044, 18.488], [8.811, 1.914, 20.949], [6.752, 8.219, 12.161], [7.083, 8.5, 19.091], [1.891, 9.473, 18.621], [3.56, 3.031, 21.238], [8.293, 3.329, 14.578], [5.241, 2.802, 17.192], [5.354, 9.18, 18.562], [1.81, 5.691, 22.342], [5.31, 4.446, 20.755], [3.559, 1.591, 22.765], [3.561, 9.649, 22.714], [7.074, 1.848, 17.168], [7.059, 1.592, 22.762], [8.808, 9.691, 20.754], [4.982, 3.116, 14.146], [3.2, 6.64, 16.758], [8.811, 4.441, 20.753], [0.06, 1.589, 22.768], [0.147, 3.157, 19.115], [1.022, 4.55, 15.499], [2.2, 6.135, 14.904], [8.81, 5.694, 22.336], [5.046, 6.893, 13.721], [0.061, 8.277, 21.236], [1.812, 4.44, 20.758], [3.075, 8.886, 14.546], [2.932, 7.228, 13.309], [3.412, 3.499, 12.637], [3.902, 6.034, 18.517], [5.793, 1.208, 13.644], [2.356, 5.035, 19.084], [1.794, 8.151, 17.081], [4.248, 0.733, 15.331], [5.496, 5.121, 14.684], [9.221, 5.738, 18.207], [7.395, 5.022, 14.621], [4.653, 1.609, 18.742], [8.938, 9.738, 18.543], [1.867, 2.882, 16.694], [5.584, 9.485, 14.139], [0.13, 10.282, 8.947]]}, "run_times": ["melt and quench of 2 cells with the learned potential PET-MAD, 64 runs (160 atoms): 1,886 to 5,383 s each on 4 vCPUs (AMD EPYC, Intel Xeon).", "r²SCAN relaxation, 128 runs (160 atoms): 102 to 1,441 s each on 16 vCPUs (AMD EPYC, Intel Xeon).", "HSE06 single point, 4 runs (160 atoms): 375 to 519 s each on 16 vCPUs (AMD EPYC)."]}